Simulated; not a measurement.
{"formula": "UZr4N5", "space_group": "I4/m", "property": "magnetic ground state among collinear orders", "method": {"name": "r²SCAN", "program": "dft", "known_error": "On compounds of Ce, Yb and the actinides in our tests, it told rightly whether a magnet has a net moment or is an antiferromagnet in 29 of 41, and gave moments to 30 of 43 that have no magnetic order. Its competing phases and elements may have used any of our builds. Put on one zero, their energies agreed within 0.13 meV per atom in nine of ten, but about one magnetic run in fifty ended in another state."}, "notes": ["The moments are spins alone, and a site's is that within a sphere whose radius is about 0.4 of its atom's shortest bond.", "A label such as N1 counts that element's sites, in the structure's order.", "A partly filled 5f shell has several states in r²SCAN, and a calculation can end in one that is up to 0.1 eV per atom above the lowest, with another gap and another ranking of the magnetic orders. In our tests, r²SCAN's volumes for metals with moments on uranium ran from 4% too small to 7% too large. In our tests against measurement, r²SCAN bound U₂N₃ too strongly, by 0.12 to 0.15 eV per atom, though it had UN's formation energy right.", "The moments on uranium are the spins alone, without the orbital moment, which opposes the spin and is usually as large or larger. The real moments on uranium, and their order, may be quite different, and in many such metals they vanish.", "Spin–orbit coupling, which is left out, splits the 5f bands of uranium, and DFT can miss strong correlation in them, so the real states at the Fermi level may be quite different."], "caution": "Some of these results are doubtful; see the notes after them.", "values": {"magnetic_order": "antiferromagnetic", "kind_of_order_is_decided_in_this_method": false, "net_moment_μB_per_formula_unit": 0.0, "site_moments_μB": {"U": [0.61, -0.61], "N1": [0.03, -0.03]}, "list_of_orders": [{"order": "parallel spins (0.4 μB on U)", "energy_meV_per_magnetic_atom": 0}, {"order": "the ground state's order (spins opposed in none of the U–U pairs at 4.67 Å and all at 5.68 Å)", "energy_meV_per_magnetic_atom": 2.1}, {"order": "spins opposed in all of the U–U pairs at 4.67 Å and half at 5.68 Å (0.4 μB on U)", "energy_meV_per_magnetic_atom": 6.5}, {"order": "spins opposed in none of the U–U pairs at 4.67 Å and half at 5.68 Å (0.4 μB on U)", "energy_meV_per_magnetic_atom": 6.6}]}, "structure": {"cell": {"a": 7.32, "c": 4.668}, "sites": [["U", "2a", 0, 0, 0], ["Zr", "8h", 0.1986, 0.4064, 0], ["N", "2b", 0, 0, 0.5], ["N", "8h", 0.1004, 0.7021, 0]], "relaxed_in": "r²SCAN", "starting_structure": "a calculated one from the Alexandria database"}, "ground_state": {"method": "r²SCAN", "program": "dft", "energy_above_hull_meV_per_atom": 27}, "notes_on_the_results": {"notes": ["By their coarse meshes of k-points, the list's energies can be several meV off.", "The magnetic order is undecided, since the lowest states are too close to rank with confidence. One of them has a net moment of 0.4 μB per formula unit, and the values are for another. Spins are parallel out to 4.67 Å, and opposed in all of the U–U pairs at 5.68 Å and in none at 7.32 Å. The spins form alternating (100) layers, 3.7 Å apart. The pairs that N bridges at over 140° are U–N–U at 4.67 Å (180°), all parallel. DFT often gives a metal weak moments that the real one lacks, so this one's may not be real.", "This is the lowest state found from nine collinear starts. The list's distances and energies, per U, are from rougher runs with fewer k-points, on the structure relaxed from parallel spins. With the two compared states relaxed and with the full k-points, this state lies 1.2 meV per U below parallel spins. The list leaves out the state without moments, which lies at +9.2.", "Its bands and formation energy have no values with spin–orbit coupling, since the further runs for that didn't find the crystal's magnetic state again.", "The sizes of their spin moments in μB with the coupling, and in brackets without it, are: U 0.00 (0.92)."]}}